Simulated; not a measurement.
{"formula": "Na2Mg(CO3)2", "space_group": "R-3", "property": "the elastic constants, and the bulk, shear and Young's moduli, in a hybrid", "method": {"name": "small strains in a hybrid, starting from the crystal as relaxed in HSEsol", "program": "dft", "run_in": "HSEsol", "as_run": ["The DFT code strained the relaxed crystal in HSEsol. Its stresses are corrected for a coarse k-mesh by runs of r²SCAN."], "by_quantity": ["bulk modulus: HSEsol, Hill's mean"], "in_general": "The crystal is strained slightly along each independent direction, in the hybrid that relaxed it and its own magnetic order. Each cell's atoms are relaxed on a coarse k-mesh, and r²SCAN's change of stress on a fine one corrects for that, except in a magnetic or correlated insulator, or where a strain nearly closes r²SCAN's gap. The moduli are Hill's means at 0 K. The DFT code relaxes the crystal and each strained cell's atoms, and gives the stresses. Our own scripts combine them and fit the constants."}, "notes": ["The DFT code strained the relaxed crystal in HSEsol. Its stresses are corrected for a coarse k-mesh by runs of r²SCAN."], "caution": "Some of these results are doubtful; see the notes after them.", "structure": {"cell": {"a": 4.9, "c": 16.2}, "sites": [["Na", "6c", 0, 0, 0.1986], ["Mg", "3a", 0, 0, 0], ["C", "6c", 0, 0, 0.4095], ["O", "18f", 0.0437, 0.4513, 0.2559]], "relaxed_in": "HSEsol", "starting_structure": "a measured one from the Crystallography Open Database"}, "values": {"bulk_modulus_in_GPa": 75, "shear_modulus_in_GPa": 41, "Young's_modulus_in_GPa": 103}, "notes_on_the_results": {"notes": ["Elastic constants in GPa (atoms relaxed under strains of about 1%, x along a and y in the plane of a and b): C₁₁ = 187, C₁₂ = 49.3, C₁₃ = 31.9, C₃₃ = 105, C₄₄ = 24.1, C₁₄ = −13.3, C₁₅ = 5.4.", "A polycrystal, by Hill's mean: bulk modulus 74.9 GPa, shear modulus 40.8 GPa, Young's modulus 103 GPa, Poisson's ratio 0.27. The crystal is so anisotropic that the mean is only a rough guide, since Reuss's and Voigt's bounds put the shear modulus between 33.6 and 47.9 GPa.", "Held at HSEsol's lattice and not its own, and with its atoms relaxed, r²SCAN gives a bulk modulus of 82.6 GPa and a shear modulus of 43.1 GPa."]}, "run_times": {"this_calculation": ["r²SCAN relaxation in a fixed cell for the elastic constants, 5 runs (11 atoms, 196 k-points): from 5 s (6 steps) to 17 s (5 steps) on 16 vCPUs, summing to 50 s.", "HSEsol relaxation in a fixed cell for the elastic constants, 4 runs (11 atoms, 25 k-points): from 50 s (5 steps) to 4.9 min (6 steps) on 16 vCPUs, summing to 8.2 min.", "r²SCAN single point for the elastic constants, 8 runs (11 atoms): from 5 s (25 k-points) to 12 s (196 k-points) on 4 vCPUs (Intel Xeon), summing to 65 s.", "Together these used 2.5 vCPU-hours."]}}